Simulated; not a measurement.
{"formula": "Sr2IBrF2", "space_group": "P4mm", "property": "Bader charges", "method": {"name": "r²SCAN+rVV10, with Bader's analysis of the density", "program": "our DFT code", "known_error": "In our tests on over 100 crystals, our DFT code's and VASP's mean charges of an element differed by 0.01 e in the median, and by about 0.3 e at most, in perchlorates, where our DFT code's match a calculation with all the electrons."}, "notes": ["A Bader charge is not an oxidation state: in a salt it's usually smaller, and in an alloy it also counts how the atoms share the space.", "Our own script averages the atoms' charges, and gives any maximum of the density on a bond between two like atoms of a non-metal or metalloid to those atoms.", "The values leave out spin–orbit coupling.", "The remaining notes are on the crystal's structure and ground state.", "The gap of a halide in r²SCAN+rVV10 is typically 25 to 35% too narrow, by our tests.", "With spin–orbit coupling a gap in r²SCAN+rVV10 is usually too narrow, so it needn't be nearer the real one than the gap without."], "caution": "The crystal's structure or ground state is in some doubt; see the notes after the results.", "values": {"mean_charges_e": {"Sr": 1.65, "I": -0.76, "Br": -0.8, "F": -0.87}, "mean_basin_volumes_Å3": {"Sr": 17.6, "I": 44.7, "Br": 35.6, "F": 13.8}}, "structure": {"cell": {"a": 4.22, "c": 8.033}, "sites": [["Sr", "1a", 0, 0, 0], ["Sr", "1b", 0.5, 0.5, 0.3332], ["I", "1a", 0, 0, 0.5372], ["Br", "1b", 0.5, 0.5, 0.8559], ["F", "2c", 0.5, 0, 0.1737]], "relaxed_in": "r²SCAN+rVV10", "starting_structure": "a calculated one, made by putting other elements into a structure from the Materials Project or the Crystallography Open Database and relaxing it with the learned potential PET-OMat"}, "ground_state": {"method": "r²SCAN+rVV10", "program": "our DFT code", "energy_above_hull_meV_per_atom": 7, "magnetic_order": "none"}, "notes_on_the_results": {"notes": ["The remaining notes are on the crystal's structure and ground state.", "The crystal's strongest bonds, judged by their lengths, formed layers before its relaxation, and now form a three-dimensional network."]}, "run_times": {"this_property": ["Our DFT code, r²SCAN+rVV10 single point with Bader charges (6 atoms, 294 k-points): 5 s on 4 vCPUs (AMD EPYC)."]}}